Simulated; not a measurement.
{"formula": "HfNi2Cu", "space_group": "Pmmn", "property": "optical response and colour of a metal", "method": {"name": "r²SCAN", "program": "dft", "known_error": "In our tests on 21 metals, its reflectance near 633 nm missed the measured one by 4 percentage points in the median, but by 19 to 28 in copper, TiN and AuAl₂, and in an earlier test by 38 in VN."}, "notes": ["The spectrum is that of independent particles, without local fields or spin–orbit coupling. The free electrons' damping isn't calculated, but taken as 0.1 eV. The transitions between bands are smeared by 0.1 eV, and their lifetimes, which would smooth peaks and dips, are left out.", "A reflectance is a flat surface's at normal incidence, and the colour is that of its mirror reflection in daylight. They and ε are means over polarisations. The film is free-standing and has that mean ε, and the sunlight is AM1.5G. The sphere is far smaller than the wavelength, and a value for a range is a mean over photon energy.", "r²SCAN puts the filled d bands of Cu too high, so any transitions from them begin too low, in a true metal by some tenths of an eV.", "The lowest plasmon is taken as the first energy at which ε₁ rises through zero with an ε₂ under 2, or under 5 if that zero is sharp. The strongest peak of energy loss can lie far higher. Over 8 eV ε₁ often grazes zero, so the plasmon can be many eV wide, and another zero could have counted. Its energy hasn't been tested against measurement."], "structure": {"origin_choice": 2, "cell": {"a": 4.286, "b": 5.302, "c": 4.591}, "sites": [["Hf", "2a", 0.25, 0.25, 0.1607], ["Ni", "4e", 0.25, 0.0041, 0.6654], ["Cu", "2b", 0.25, 0.75, 0.2103]], "relaxed_in": "r²SCAN", "starting_structure": "a calculated one from the Alexandria database"}, "values": {"unscreened_plasma_energy_of_free_electrons_eV": 4.5, "least_unscreened_plasma_energy_over_polarisations_eV": 3.33, "polarisation_of_plasmon_and_onset": "along a", "lowest_plasmon_eV": 15.1, "interband_onset_eV": null, "reflectance_percent": {"450 nm": 52, "550 nm": 53, "633 nm": 56, "650 nm": 56}, "permittivity_at_633_nm": {"ε1": 1.6, "ε2": 23}, "interband_ε2": {"0.5 eV": 32, "0.75 eV": 35, "1 eV": 31, "1.25 eV": 32, "1.5 eV": 24, "2 eV": 22, "3 eV": 16, "5 eV": 12}, "colour_CIELAB": {"L*": 78, "a*": 1, "b*": 2, "C*": 2}, "sunlight_absorbed_by_an_opaque_piece_percent": 42, "daylight_through_a_10_nm_film_percent": 21, "width_of_hyperbolic_range_eV": 0.0, "absorption_of_a_small_sphere_in_water_um2_per_um3": {"400 to 700 nm": 14, "700 to 1350 nm": 4.7}, "mean_interband_ε2_from_800_to_2500_nm": 31}, "ground_state": {"method": "r²SCAN", "program": "dft", "energy_above_hull_meV_per_atom": 47, "magnetic_order": "none"}, "notes_on_the_results": {"notes": ["The free electrons' plasma energy is 4.50 eV (5.2 along a, 4.7 along b and 3.3 along c). The plasmon is given for light polarised along a, where the crystal conducts best. That polarisation's ε₁ first rises through zero at 3.05 eV, but with an ε₂ of 10 that is too damped to count as a plasmon. The lowest zero that is sharp, or has little loss, is the plasmon at 15.10 eV.", "For light polarised along a, the ε₂ of the transitions between bands is already over 1 at 0.3 eV, the lowest energy that is looked at, so no onset is given. A clear window, in which it stays under 1 just above the plasmon, is looked for only where the plasmon lies under 5 eV.", "At 633 nm, by axis, ε is −2.9 + 16i along a, −1.4 + 20i along b and 9.0 + 34i along c. Depending on the polarisation, it reflects 54% along a, 55% along b and 59% along c, a contrast of 5 points.", "The absorption of a small sphere of it in water has no strong, clear peak between 0.5 and 5 eV, but rises to 44 μm² per μm³ by 5 eV. The sphere's plasmon needs ε₁ near −3.5 and a small ε₂.", "From 0.46 eV to 2.97 eV, ε₁ is negative for one polarisation and positive for another, and that is the widest of several such stretches. But to count as hyperbolic it has to be larger in size than ε₂ in both, and no such range is 0.05 eV wide. Within that stretch it comes nearest at 0.60 eV, where ε is −53 + 56i along a, −17 + 29i along b and 16 + 47i along c."]}, "run_times": {"this_property": ["r²SCAN single point with independent-particle optics (8 atoms, 560 k-points, 280-point k-mesh for the optics, 148 bands, k·p interpolation between the k-points): 2.3 min on 4 vCPUs (AMD EPYC)."]}}